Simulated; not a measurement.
{"series": "Adatoms on monolayer WS₂ under 2% biaxial compression", "what_changes": "what is put in", "about": "These values are gathered from the members' own records, and the series may have further members that aren't given here. A pair of members is compared in the methods that have both. The methods disagree on it if two put it in opposite orders, each by more than any stated margin, and it's otherwise too close to tell if one is within that margin. Signs are counted likewise. A percentage is null where the mean size is within the margin. Agreement between methods doesn't show that they're right.", "quantities": [{"quantity": "the neutral defect's formation energy, with every element from its own phase, in eV", "methods_and_checks": ["Plane-wave DFT, of single defects or pairs in free-standing monolayers, in cells of 72 to 252 sites at Γ, with no spin–orbit coupling. Each charge's lowest shape and spin was searched for, and charged cells are corrected to a lone defect. HSE06, r²SCAN+rVV10 and rev-vdW-DF2 are relaxed on their own lattices. The screened hybrid, whose exact exchange follows the sheet's screening, is a single point on HSE06's structure. X_Y is X on a site of Y, v a vacancy, ad an adatom and i an interstitial. The levels missed their lab check, by about 15% of the gap against 12 that were measured on substrates, and ordered those no better than chance. HSE06's type of doping was right in 24 of 26 cases. No formation energy was checked against a measurement."], "members": [{"member": "H_ad", "HSE06": 1.97, "r²SCAN+rVV10": 1.9, "rev-vdW-DF2": 1.89}, {"member": "C_ad", "note": "At the charge 0, r²SCAN+rVV10 has another shape or spin than HSE06, and rev-vdW-DF2 starts from that. At the charge 0 the same atoms were 2.7 eV lower as another defect, in HSE06, which isn't counted.", "HSE06": 6.2, "r²SCAN+rVV10": 5.97, "rev-vdW-DF2": 5.98}, {"member": "N_ad", "note": "At the charge 0 the same atoms were 2.0 eV lower as another defect, in HSE06, which isn't counted.", "HSE06": 4.27, "r²SCAN+rVV10": 3.89, "rev-vdW-DF2": 3.91}, {"member": "O_ad", "HSE06": -0.15, "r²SCAN+rVV10": -0.39, "rev-vdW-DF2": -0.39}, {"member": "F_ad", "HSE06": -0.16, "r²SCAN+rVV10": -0.44, "rev-vdW-DF2": -0.47}, {"member": "Na_ad", "HSE06": 0.36, "r²SCAN+rVV10": 0.07, "rev-vdW-DF2": 0.05}, {"member": "Al_ad", "HSE06": 2.63, "r²SCAN+rVV10": 2.59, "rev-vdW-DF2": 2.1}, {"member": "S_ad", "HSE06": 1.33, "r²SCAN+rVV10": 1.22, "rev-vdW-DF2": 1.2}, {"member": "Cl_ad", "HSE06": 0.81, "r²SCAN+rVV10": 0.5, "rev-vdW-DF2": 0.48}, {"member": "K_ad", "note": "The defect overlaps its images, so this value depends on the cell's size. In r²SCAN+rVV10 it moves by +0.14 eV from Γ to the zone's boundary. In r²SCAN+rVV10 and rev-vdW-DF2 a carrier spreads over the cell, unlike in HSE06.", "HSE06": -0.17, "r²SCAN+rVV10": -0.55, "rev-vdW-DF2": -0.5}, {"member": "Ti_ad", "note": "At the charge 0 the same atoms were 0.8 eV lower as another defect, in HSE06, which isn't counted.", "HSE06": 2.9, "r²SCAN+rVV10": 3.03, "rev-vdW-DF2": 3.22}, {"member": "Ni_ad", "note": "Its reservoir is a metal that HSE06 suits poorly.", "HSE06": 1.79, "r²SCAN+rVV10": 1.93, "rev-vdW-DF2": 1.78}, {"member": "Cu_ad", "HSE06": 2.49, "r²SCAN+rVV10": 2.71, "rev-vdW-DF2": 2.49}, {"member": "Sb_ad", "note": "At the charge 0, r²SCAN+rVV10 has another shape or spin than HSE06, and rev-vdW-DF2 starts from that.", "HSE06": 2.47, "r²SCAN+rVV10": 2.56, "rev-vdW-DF2": 2.63}, {"member": "Hf_ad", "note": "At the charge 0 the same atoms were 2.4 eV lower as another defect, in HSE06, which isn't counted.", "HSE06": 4.73, "r²SCAN+rVV10": 4.54, "rev-vdW-DF2": 4.45}, {"member": "W_ad", "note": "At the charge 0 the same atoms were 2.8 eV lower as another defect, in HSE06, which isn't counted.", "HSE06": 6.97, "r²SCAN+rVV10": 7.0, "rev-vdW-DF2": 7.16}, {"member": "Au_ad", "HSE06": 2.54, "r²SCAN+rVV10": 2.86, "rev-vdW-DF2": 2.55}, {"member": "Bi_ad", "note": "At the charge 0, r²SCAN+rVV10 has another shape or spin than HSE06, and rev-vdW-DF2 starts from that.", "HSE06": 2.26, "r²SCAN+rVV10": 2.27, "rev-vdW-DF2": 2.45}], "agreement": {"margin": 0.1, "all methods": {"on_each_member's_sign": {"agree": 17, "disagree": 0, "too_close_to_tell": 1}, "on_each_pair's_order": {"agree": 140, "disagree": 4, "too_close_to_tell": 9}}, "r²SCAN+rVV10 against HSE06": {"on_each_member's_sign": {"agree": 17, "disagree": 0, "too_close_to_tell": 1}, "on_each_pair's_order": {"agree": 143, "disagree": 1, "too_close_to_tell": 9}, "mean_difference": -0.0878, "mean_absolute_difference_as_percent_of_the_mean_size": 7.8, "mean_absolute_difference_in_changes_between_members_as_percent_of_their_mean_size": 10.7}, "rev-vdW-DF2 against HSE06": {"on_each_member's_sign": {"agree": 17, "disagree": 0, "too_close_to_tell": 1}, "on_each_pair's_order": {"agree": 141, "disagree": 3, "too_close_to_tell": 9}, "mean_difference": -0.126, "mean_absolute_difference_as_percent_of_the_mean_size": 9.0, "mean_absolute_difference_in_changes_between_members_as_percent_of_their_mean_size": 11.7}}}, {"quantity": "the (+1/0) level, in eV above the middle of each method's own gap", "methods_and_checks": ["Plane-wave DFT, of single defects or pairs in free-standing monolayers, in cells of 72 to 252 sites at Γ, with no spin–orbit coupling. Each charge's lowest shape and spin was searched for, and charged cells are corrected to a lone defect. HSE06, r²SCAN+rVV10 and rev-vdW-DF2 are relaxed on their own lattices. The screened hybrid, whose exact exchange follows the sheet's screening, is a single point on HSE06's structure. X_Y is X on a site of Y, v a vacancy, ad an adatom and i an interstitial. The levels missed their lab check, by about 15% of the gap against 12 that were measured on substrates, and ordered those no better than chance. HSE06's type of doping was right in 24 of 26 cases. No formation energy was checked against a measurement."], "members": [{"member": "H_ad", "note": "HSE06's gap is 2.55 eV. At the charge +1 the same atoms were 0.3 eV lower as another defect, in r²SCAN+rVV10's rough search, which isn't counted.", "HSE06": -0.09, "screened hybrid": -0.12, "r²SCAN+rVV10": -0.12, "rev-vdW-DF2": -0.13}, {"member": "C_ad", "note": "HSE06's gap is 2.55 eV. At the charge 0, r²SCAN+rVV10 has another shape or spin than HSE06, and rev-vdW-DF2 starts from that. At the charge +1 the same atoms were 1.9 eV lower as another defect, in r²SCAN+rVV10's rough search, which isn't counted. At the charge 0 the same atoms were 2.7 eV lower as another defect, in HSE06, which isn't counted.", "HSE06": -0.35, "screened hybrid": -0.34, "r²SCAN+rVV10": -0.51, "rev-vdW-DF2": -0.25}, {"member": "N_ad", "note": "HSE06's gap is 2.55 eV. At the charge +1, r²SCAN+rVV10 has another shape or spin than HSE06, and rev-vdW-DF2 starts from that. At the charge +1 the same atoms were 1.5 eV lower as another defect, in r²SCAN+rVV10's rough search, which isn't counted. At the charge 0 the same atoms were 2.0 eV lower as another defect, in HSE06, which isn't counted.", "HSE06": -1.32, "screened hybrid": -1.42, "r²SCAN+rVV10": -1.26, "rev-vdW-DF2": -1.14}, {"member": "O_ad", "note": "No such level was found in or near the gap."}, {"member": "F_ad", "note": "HSE06's gap is 2.55 eV.", "HSE06": -0.76, "screened hybrid": -0.81, "r²SCAN+rVV10": -0.8, "rev-vdW-DF2": -0.83}, {"member": "Na_ad", "note": "HSE06's gap is 2.55 eV. In r²SCAN+rVV10 with spin–orbit coupling a carrier spreads over the cell, unlike in HSE06.", "HSE06": 0.65, "screened hybrid": 0.63, "r²SCAN+rVV10": 0.54, "rev-vdW-DF2": 0.39}, {"member": "Al_ad", "note": "HSE06's gap is 2.55 eV.", "HSE06": 0.54, "screened hybrid": 0.47, "r²SCAN+rVV10": 0.41, "rev-vdW-DF2": 0.33}, {"member": "S_ad", "note": "No such level was found in or near the gap."}, {"member": "Cl_ad", "note": "HSE06's gap is 2.55 eV.", "HSE06": -1.18, "screened hybrid": -1.19, "r²SCAN+rVV10": -1.14, "rev-vdW-DF2": -1.12}, {"member": "K_ad", "note": "HSE06's gap is 2.55 eV. The defect overlaps its images, so this value depends on the cell's size. In r²SCAN+rVV10 it moves by +0.14 eV from Γ to the zone's boundary. In the screened hybrid, r²SCAN+rVV10, rev-vdW-DF2 and r²SCAN+rVV10 with spin–orbit coupling a carrier spreads over the cell, unlike in HSE06.", "HSE06": 0.75, "screened hybrid": 0.7, "r²SCAN+rVV10": 0.61, "rev-vdW-DF2": 0.49}, {"member": "Ti_ad", "note": "HSE06's gap is 2.55 eV. At the charge 0 the same atoms were 0.8 eV lower as another defect, in HSE06, which isn't counted.", "HSE06": 0.37, "screened hybrid": 0.28, "r²SCAN+rVV10": 0.19, "rev-vdW-DF2": -0.01}, {"member": "Ni_ad", "note": "HSE06's gap is 2.55 eV.", "HSE06": -0.48, "screened hybrid": -0.95, "r²SCAN+rVV10": -1.12, "rev-vdW-DF2": -1.21}, {"member": "Cu_ad", "note": "HSE06's gap is 2.55 eV.", "HSE06": 0.19, "screened hybrid": 0.14, "r²SCAN+rVV10": 0.07, "rev-vdW-DF2": -0.05}, {"member": "Sb_ad", "note": "HSE06's gap is 2.55 eV. At the charge 0, r²SCAN+rVV10 has another shape or spin than HSE06, and rev-vdW-DF2 starts from that.", "HSE06": -0.83, "screened hybrid": -0.77, "r²SCAN+rVV10": -0.68, "rev-vdW-DF2": -0.59}, {"member": "Hf_ad", "note": "HSE06's gap is 2.55 eV. At the charge 0 the same atoms were 2.4 eV lower as another defect, in HSE06, which isn't counted.", "HSE06": 0.28, "screened hybrid": 0.24, "r²SCAN+rVV10": 0.18, "rev-vdW-DF2": 0.07}, {"member": "W_ad", "note": "HSE06's gap is 2.55 eV. At the charge 0 the same atoms were 2.8 eV lower as another defect, in HSE06, which isn't counted.", "HSE06": -0.34, "screened hybrid": -0.48, "r²SCAN+rVV10": -0.49, "rev-vdW-DF2": -0.35}, {"member": "Au_ad", "note": "HSE06's gap is 2.55 eV.", "HSE06": -0.88, "screened hybrid": -0.93, "r²SCAN+rVV10": -0.9, "rev-vdW-DF2": -0.88}, {"member": "Bi_ad", "note": "HSE06's gap is 2.55 eV. At the charge 0, r²SCAN+rVV10 has another shape or spin than HSE06, and rev-vdW-DF2 starts from that.", "HSE06": -0.81, "screened hybrid": -0.8, "r²SCAN+rVV10": -0.71, "rev-vdW-DF2": -0.6}], "agreement": {"margin": 0.1, "all methods": {"on_each_member's_sign": {"agree": 12, "disagree": 0, "too_close_to_tell": 4}, "on_each_pair's_order": {"agree": 100, "disagree": 4, "too_close_to_tell": 16}}, "screened hybrid against HSE06": {"on_each_member's_sign": {"agree": 15, "disagree": 0, "too_close_to_tell": 1}, "on_each_pair's_order": {"agree": 107, "disagree": 3, "too_close_to_tell": 10}, "mean_difference": -0.0681, "mean_absolute_difference_as_percent_of_the_mean_size": 12.7, "mean_absolute_difference_in_changes_between_members_as_percent_of_their_mean_size": 13.0}, "r²SCAN+rVV10 against HSE06": {"on_each_member's_sign": {"agree": 14, "disagree": 0, "too_close_to_tell": 2}, "on_each_pair's_order": {"agree": 105, "disagree": 4, "too_close_to_tell": 11}, "mean_difference": -0.0919, "mean_absolute_difference_as_percent_of_the_mean_size": 22.1, "mean_absolute_difference_in_changes_between_members_as_percent_of_their_mean_size": 22.4}, "rev-vdW-DF2 against HSE06": {"on_each_member's_sign": {"agree": 12, "disagree": 0, "too_close_to_tell": 4}, "on_each_pair's_order": {"agree": 100, "disagree": 4, "too_close_to_tell": 16}, "mean_difference": -0.101, "mean_absolute_difference_as_percent_of_the_mean_size": 32.6, "mean_absolute_difference_in_changes_between_members_as_percent_of_their_mean_size": 35.9}}}, {"quantity": "the (0/-1) level, in eV above the middle of each method's own gap", "methods_and_checks": ["Plane-wave DFT, of single defects or pairs in free-standing monolayers, in cells of 72 to 252 sites at Γ, with no spin–orbit coupling. Each charge's lowest shape and spin was searched for, and charged cells are corrected to a lone defect. HSE06, r²SCAN+rVV10 and rev-vdW-DF2 are relaxed on their own lattices. The screened hybrid, whose exact exchange follows the sheet's screening, is a single point on HSE06's structure. X_Y is X on a site of Y, v a vacancy, ad an adatom and i an interstitial. The levels missed their lab check, by about 15% of the gap against 12 that were measured on substrates, and ordered those no better than chance. HSE06's type of doping was right in 24 of 26 cases. No formation energy was checked against a measurement."], "members": [{"member": "H_ad", "note": "HSE06's gap is 2.55 eV.", "HSE06": 0.78, "screened hybrid": 0.79, "r²SCAN+rVV10": 0.76, "rev-vdW-DF2": 0.65}, {"member": "C_ad", "note": "HSE06's gap is 2.55 eV. At the charge 0, r²SCAN+rVV10 has another shape or spin than HSE06, and rev-vdW-DF2 starts from that. At the charge -1, r²SCAN+rVV10 has another shape or spin than HSE06, and rev-vdW-DF2 starts from that. At the charge 0 the same atoms were 2.7 eV lower as another defect, in HSE06, which isn't counted. At the charge -1 the same atoms were 3.9 eV lower as another defect, in r²SCAN+rVV10's rough search, which isn't counted.", "HSE06": 1.07, "screened hybrid": 1.06, "r²SCAN+rVV10": 1.05, "rev-vdW-DF2": 0.89}, {"member": "N_ad", "note": "HSE06's gap is 2.55 eV. At the charge 0 the same atoms were 2.0 eV lower as another defect, in HSE06, which isn't counted.", "HSE06": 0.3, "screened hybrid": 0.27, "r²SCAN+rVV10": 0.23, "rev-vdW-DF2": 0.14}, {"member": "O_ad", "note": "HSE06's gap is 2.55 eV.", "HSE06": 1.43, "screened hybrid": 1.38, "r²SCAN+rVV10": 1.31, "rev-vdW-DF2": 1.21}, {"member": "F_ad", "note": "HSE06's gap is 2.55 eV.", "HSE06": -0.07, "screened hybrid": -0.08, "r²SCAN+rVV10": -0.08, "rev-vdW-DF2": -0.16}, {"member": "Na_ad", "note": "HSE06's gap is 2.55 eV. The defect overlaps its images, so this value depends on the cell's size.", "HSE06": 1.52, "screened hybrid": 1.49, "rev-vdW-DF2": 1.23}, {"member": "Al_ad", "note": "HSE06's gap is 2.55 eV.", "HSE06": 1.38, "screened hybrid": 1.34, "r²SCAN+rVV10": 1.24, "rev-vdW-DF2": 1.14}, {"member": "S_ad", "note": "HSE06's gap is 2.55 eV.", "HSE06": 1.39, "screened hybrid": 1.34, "r²SCAN+rVV10": 1.27, "rev-vdW-DF2": 1.18}, {"member": "Cl_ad", "note": "HSE06's gap is 2.55 eV.", "HSE06": 0.0, "screened hybrid": -0.01, "r²SCAN+rVV10": -0.02, "rev-vdW-DF2": -0.07}, {"member": "K_ad", "note": "No such level was found in or near the gap."}, {"member": "Ti_ad", "note": "HSE06's gap is 2.55 eV. At the charge 0 the same atoms were 0.8 eV lower as another defect, in HSE06, which isn't counted.", "HSE06": 1.41, "screened hybrid": 1.31, "r²SCAN+rVV10": 1.18, "rev-vdW-DF2": 1.0}, {"member": "Ni_ad", "note": "HSE06's gap is 2.55 eV.", "HSE06": 1.52, "screened hybrid": 1.45, "r²SCAN+rVV10": 1.33, "rev-vdW-DF2": 1.22}, {"member": "Cu_ad", "note": "HSE06's gap is 2.55 eV. At the charge -1, r²SCAN+rVV10 has another shape or spin than HSE06, and rev-vdW-DF2 starts from that.", "HSE06": 1.23, "screened hybrid": 1.27, "r²SCAN+rVV10": 1.19, "rev-vdW-DF2": 1.01}, {"member": "Sb_ad", "note": "HSE06's gap is 2.55 eV. At the charge 0, r²SCAN+rVV10 has another shape or spin than HSE06, and rev-vdW-DF2 starts from that.", "HSE06": 1.35, "screened hybrid": 1.24, "r²SCAN+rVV10": 1.06, "rev-vdW-DF2": 0.71}, {"member": "Hf_ad", "note": "HSE06's gap is 2.55 eV. At the charge 0 the same atoms were 2.4 eV lower as another defect, in HSE06, which isn't counted.", "HSE06": 1.29, "screened hybrid": 1.24, "r²SCAN+rVV10": 1.16, "rev-vdW-DF2": 1.06}, {"member": "W_ad", "note": "HSE06's gap is 2.55 eV. At the charge 0 the same atoms were 2.8 eV lower as another defect, in HSE06, which isn't counted.", "HSE06": 1.27, "screened hybrid": 1.23, "r²SCAN+rVV10": 1.1, "rev-vdW-DF2": 0.69}, {"member": "Au_ad", "note": "HSE06's gap is 2.55 eV.", "HSE06": 0.95, "screened hybrid": 0.92, "r²SCAN+rVV10": 0.81, "rev-vdW-DF2": 0.6}, {"member": "Bi_ad", "note": "HSE06's gap is 2.55 eV. At the charge 0, r²SCAN+rVV10 has another shape or spin than HSE06, and rev-vdW-DF2 starts from that.", "HSE06": 1.53, "screened hybrid": 1.47, "r²SCAN+rVV10": 1.34, "rev-vdW-DF2": 1.1}], "agreement": {"margin": 0.1, "all methods": {"on_each_member's_sign": {"agree": 15, "disagree": 0, "too_close_to_tell": 2}, "on_each_pair's_order": {"agree": 91, "disagree": 3, "too_close_to_tell": 42}}, "screened hybrid against HSE06": {"on_each_member's_sign": {"agree": 15, "disagree": 0, "too_close_to_tell": 2}, "on_each_pair's_order": {"agree": 106, "disagree": 0, "too_close_to_tell": 30}, "mean_difference": -0.0376, "mean_absolute_difference_as_percent_of_the_mean_size": 4.0, "mean_absolute_difference_in_changes_between_members_as_percent_of_their_mean_size": 7.7}, "rev-vdW-DF2 against HSE06": {"on_each_member's_sign": {"agree": 15, "disagree": 0, "too_close_to_tell": 2}, "on_each_pair's_order": {"agree": 94, "disagree": 3, "too_close_to_tell": 39}, "mean_difference": -0.279, "mean_absolute_difference_as_percent_of_the_mean_size": 25.7, "mean_absolute_difference_in_changes_between_members_as_percent_of_their_mean_size": 32.7}, "r²SCAN+rVV10 against HSE06": {"on_each_member's_sign": {"agree": 14, "disagree": 0, "too_close_to_tell": 2}, "on_each_pair's_order": {"agree": 86, "disagree": 1, "too_close_to_tell": 33}, "mean_difference": -0.119, "mean_absolute_difference_as_percent_of_the_mean_size": 11.2, "mean_absolute_difference_in_changes_between_members_as_percent_of_their_mean_size": 17.4}}}]}